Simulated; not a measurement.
{"formula": "NpBr3", "space_group": "P6_3/m", "property": "Mössbauer parameters", "of": {"nucleus": "237Np"}, "method": {"name": "r²SCAN", "program": "dft", "known_error": "In our tests its isomer shifts missed 6 measured ones by 6 mm/s on average, of a range of 92."}, "notes": ["The parameters are for atoms at rest. They are calculated with harder PAW data than usual. Velocities are for the γ ray of 59.54 keV. They are calculated without the U, on the structure and in the magnetic order that r²SCAN+U gave. The coupling is eQVzz, for the ground level's tabulated quadrupole moment Q of +3886 mb (Stone, IAEA, INDC(NDS)-0833, 2021).", "The isomer shift is against NpAl₂, from the density at the nucleus by a straight line that is fitted to the measured shifts of 6 sites. So few sites, of which only one is in a metal, make the known error itself unsure. The one of Np(VI) was missed by 16 mm/s when it was left out of the fit. We haven't compared this nucleus's calculated couplings with measured ones.", "Spin–orbit coupling is left out, which can move the gradients at and beside Np. In our tests it moved some heavy elements' by next to nothing, and Bi's in Bi₂Se₃ by over half.", "The gradients are those of the magnetic state, whose order, uneven filling of the orbitals or slight distortion can give a site a gradient or an asymmetry that the structure's symmetry forbids.", "The remaining notes are on the crystal's structure and ground state.", "The ground state's moments on neptunium are the spins alone, without the orbital moments that spin–orbit coupling brings. The real moments on neptunium, and their order, may be quite different, or they may vanish.", "With spin–orbit coupling a gap in r²SCAN+U is usually too narrow, so it needn't be nearer the real one than the gap without.", "r²SCAN+U can choose the wrong magnetic order, or give one to a crystal that really has none."], "caution": "The crystal's structure or ground state is in some doubt; see the notes after the results.", "values": {"sites": {"Np": {"isomer_shift_mm_per_s": 34, "quadrupole_coupling_mm_per_s": null}}}, "structure": {"cell": {"a": 8.017, "c": 4.43}, "sites": [["Np", "2c", "1/3", "2/3", 0.25], ["Br", "6h", 0.3881, 0.0866, 0.25]], "relaxed_in": "r²SCAN+U (U = 1 eV on Np)", "starting_structure": "a measured one from the Crystallography Open Database"}, "ground_state": {"method": "r²SCAN+U", "program": "dft", "energy_above_hull_meV_per_atom": 0, "magnetic_order": "ferromagnetic"}, "notes_on_the_results": {"notes": ["At Np the calculation gives a quadrupole coupling eQVzz of −19.13 mm/s, from Vzz = −9.78 along c and η = 0, with Vzz in 10²¹ V/m².", "No quadrupole coupling is given as a value, since the f shell may be partly filled, and this calculation can't be relied on for which of its orbitals are filled.", "No hyperfine field is given, since at Np it usually comes mostly from the 5f electrons' orbital moment, which needs spin–orbit coupling.", "The remaining notes are on the crystal's structure and ground state.", "An order of the f orbitals shifts atoms by up to 0.02 Å, which is averaged out in the structure that is given.", "The electrons with a U may settle in several states, and this is the lowest that a search found in this cell."]}, "run_times": {"this_property": ["r²SCAN single point, 2 runs (8 atoms, spin-polarised): 32 s (45 k-points) and 79 s (225 k-points) on 4 vCPUs (AMD EPYC).", "r²SCAN single point with electric field gradients (8 atoms, 225 k-points, spin-polarised, 800 eV cutoff): 4.7 min on 4 vCPUs (AMD EPYC).", "Together these used 26 vCPU-minutes."]}}